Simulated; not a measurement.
{"formula": "Cs3AgCu2Cl8", "space_group": "C2/m", "property": "effective masses", "method": {"name": "r²SCAN+rVV10 without spin–orbit coupling or phonons, as the bare bands' conductivity masses, averaged over each edge's carriers at 300 K", "program": "The DFT code and BoltzTraP2 26.3.1"}, "notes": ["A carrier's mass is the harmonic mean over directions.", "The distance to the next band is the least at one k-point, among the states within 0.1 eV of the edge.", "The moments are held in their order, which a real crystal may have lost at 300 K. Another order, even of nearly the same energy, can halve or double a heavy mass.", "Values are capped at 50 mₑ. A heavier mass is only rough, and the interpolation's noise can make it far too light.", "The remaining notes are on the crystal's structure and ground state.", "r²SCAN binds monovalent Cu in halides too weakly against divalent Cu and the metal, by 0.3 to 0.5 eV for each Cu atom in our tests against measurement. So it makes the real CuCl, CuBr and CuI unstable, and halides with less Cu too stable.", "Without a U, the gap in r²SCAN+rVV10 of a compound with moments on an open d shell can be several times too narrow.", "r²SCAN+rVV10 can choose the wrong magnetic order, or give one to a crystal that really has none."], "caution": "Some of these results are doubtful; see the notes after them.", "structure": {"cell": {"a": 22.242, "b": 7.082, "c": 12.267, "beta": 122.42}, "sites": [["Cs", "2a", 0, 0, 0], ["Cs", "2d", 0, 0.5, 0.5], ["Cs", "4i", 0.1829, 0, 0.5177], ["Cs", "4i", 0.3164, 0, 0.9804], ["Ag", "4i", 0.2544, 0, 0.2552], ["Cu", "4i", 0.1061, 0, 0.7802], ["Cu", "4i", 0.3912, 0, 0.7238], ["Cl", "4i", 0.0073, 0, 0.3589], ["Cl", "4i", 0.164, 0, 0.9957], ["Cl", "4i", 0.3415, 0, 0.5086], ["Cl", "4i", 0.4931, 0, 0.1717], ["Cl", "8j", 0.1598, 0.2516, 0.7459], ["Cl", "8j", 0.1635, 0.2473, 0.247]], "relaxed_in": "r²SCAN+rVV10", "starting_structure": "a calculated one from the Alexandria database"}, "values": {"electron_mass_mₑ": 4.7, "electron_masses_by_direction_mₑ": {"along b": 1.6, "at 15° from a": "over 50", "at 15° from the normal to the ab plane": "over 50"}, "electron_density_of_states_mass_mₑ": 6.2, "effective_density_of_conduction_states_at_300_K_per_cm3": 3.9e+20, "distance_to_the_next_conduction_band_of_its_spin_eV": 0.01, "hole_mass_mₑ": 2.9, "hole_masses_by_direction_mₑ": {"along b": 1.0, "at 2° from c": 24, "at 2° from the normal to the bc plane": 32}, "hole_density_of_states_mass_mₑ": 4.5, "effective_density_of_valence_states_at_300_K_per_cm3": 2.4e+20, "distance_to_the_next_valence_band_of_its_spin_eV": 0.0}, "ground_state": {"method": "r²SCAN+rVV10", "program": "dft", "energy_above_hull_meV_per_atom": 39, "magnetic_order": "antiferromagnetic"}, "notes_on_the_results": {"notes": ["Electrons: 1.60 mₑ along b, 100 at 15° from a and 390 at 15° from the normal to the ab plane, with a harmonic mean of 4.70. Their density-of-states mass, with all bands and valleys, is 6.19 mₑ. At the edge's own wavevector, the next band of its spin lies 0.13 eV higher. Among the states within 0.1 eV of the edge, that vertical distance falls to about 0.01 eV.", "The gap of these bands, 0.13 eV, is well under HSE06's, 1.03, but HSE06 can overstate the gaps of such compounds, so either may be the nearer.", "The magnetic cell is twice as large as the crystal's primitive cell. That folds the bands, so the next band can be the same one, brought from another wavevector.", "The remaining notes are on the crystal's structure and ground state.", "The crystal's relaxation began in space group P-3m1 with 14 atoms in the primitive cell, and didn't keep that symmetry.", "Against the structure on which the magnetic orders were first compared, the lowest one's relaxation strains the crystal by up to 1.1% and shifts atoms by up to 0.22 Å."], "on_the_method": {"known_error": "We have no test on magnets or on bands as narrow as its electrons', whose masses depend strongly on the functional, and whose real carriers often hop as small polarons."}}, "run_times": {"this_property": ["r²SCAN+rVV10 single point with band energies, 11 runs (56 atoms, 96 k-points, spin-polarised): from 2.7 min (bands at 13 k-points) to 15 min (bands at 108 k-points) on 16 vCPUs, summing to 93 min.", "BoltzTraP2, band interpolation and Boltzmann transport (56 atoms, 28 bands, 335 irreducible k-points): 4 s on 4 vCPUs (AMD EPYC).", "Together these used 25 vCPU-hours."]}}